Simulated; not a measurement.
{"formula": "Ag3RuBr7", "space_group": "Cm", "property": "electric field gradients and quadrupole couplings", "method": {"name": "r²SCAN+rVV10", "program": "dft", "known_error": "In our tests on 74 crystals, none a known magnet or with a U, 83 quadrupole couplings lay typically 10% from the measured ones, but small ones can be far off, and in four salts with nearly degenerate d orbitals Fe's Mössbauer splittings were mostly 1.6 to 3 times too large."}, "notes": ["The gradients are for atoms at rest. Vzz is the tensor's principal value of largest size. A coupling is the size of eQVzz/h, for the isotope's tabulated quadrupole moment Q (Stone, IAEA, INDC(NDS)-0833, 2021). A site's number counts its element's sites in the structure's order.", "The gradients are those of the magnetic state, whose order, uneven filling of the orbitals or slight distortion can give a site a gradient or an asymmetry that the structure's symmetry forbids. Where it makes a site's atoms differ, the largest is given. An NQR line leaves out the hyperfine field of that order, which would split it.", "The remaining notes are on the crystal's structure and ground state.", "Without a U, r²SCAN+rVV10 can turn an insulating oxide or halide with moments into a metal.", "r²SCAN+rVV10 can give a metal moments that are too large, or that the real one lacks, and can choose the wrong order."], "caution": "Some of these results are doubtful; see the notes after them.", "values": {"sites": {"Ag1": {"Vzz_1e21_V_per_m2": 10.1, "asymmetry": 0.81}, "Ag2": {"Vzz_1e21_V_per_m2": 7.91, "asymmetry": 0.73}, "Ru": {"Vzz_1e21_V_per_m2": 15.8, "asymmetry": 0.03, "isotope": "101Ru", "quadrupole_coupling_size_MHz": 175, "highest_NQR_line_MHz": 52.6}, "Br1": {"Vzz_1e21_V_per_m2": 28.8, "asymmetry": 0.64, "Vzz_axis": "towards a neighbouring Ru", "isotope": "79Br", "quadrupole_coupling_size_MHz": 215, "highest_NQR_line_MHz": 115}, "Br2": {"Vzz_1e21_V_per_m2": 31.5, "asymmetry": 0.2, "Vzz_axis": "towards a neighbouring Ru", "isotope": "79Br", "quadrupole_coupling_size_MHz": 235, "highest_NQR_line_MHz": 118}, "Br3": {"Vzz_1e21_V_per_m2": -23.7, "asymmetry": 0.66, "Vzz_axis": "at 82° to its shortest bond (to Ag)", "isotope": "79Br", "quadrupole_coupling_size_MHz": 177, "highest_NQR_line_MHz": 94.6}, "Br4": {"Vzz_1e21_V_per_m2": 32.9, "asymmetry": 0.53, "Vzz_axis": "towards a neighbouring Ru", "isotope": "79Br", "quadrupole_coupling_size_MHz": 246, "highest_NQR_line_MHz": 128}, "Br5": {"Vzz_1e21_V_per_m2": 31.3, "asymmetry": 0.69, "Vzz_axis": "towards a neighbouring Ru", "isotope": "79Br", "quadrupole_coupling_size_MHz": 234, "highest_NQR_line_MHz": 126}}}, "structure": {"cell": {"a": 8.777, "b": 10.257, "c": 6.637, "beta": 104.59}, "sites": [["Ag", "2a", 0, 0, 0], ["Ag", "4b", 0.0146, 0.2607, 0.6132], ["Ru", "2a", 0.4761, 0, 0.0852], ["Br", "2a", 0.27, 0, 0.285], ["Br", "2a", 0.6762, 0, 0.8721], ["Br", "2a", 0.9682, 0, 0.584], ["Br", "4b", 0.1292, 0.3256, 0.3006], ["Br", "4b", 0.3286, 0.1751, 0.8544]], "relaxed_in": "r²SCAN+rVV10", "starting_structure": "a calculated one from the Alexandria database"}, "ground_state": {"method": "r²SCAN+rVV10", "program": "dft", "energy_above_hull_meV_per_atom": 59, "magnetic_order": "ferromagnetic", "kind_of_order_is_decided_in_this_method": false}, "notes_on_the_results": {"notes": ["By Löwdin's projections, Br2's p orbital along the axis of Vzz holds 1.59 electrons, and the two across it 1.88 each on average; Br4's p orbital along the axis of Vzz holds 1.58 electrons, and the two across it 1.86 each on average; Br5's p orbital along the axis of Vzz holds 1.61 electrons, and the two across it 1.87 each on average. These counts move charge from anions to cations, so they compare only between sites with like neighbours, and to about 0.03 electron. In our tests such counts followed large changes of a gradient, but not always those of about 10%.", "At Ag1, Ag2 and Ru, a coarser mesh of k-points may change the gradient by up to a quarter, or by 0.04 × 10²¹ V/m² where it is small.", "Where the asymmetry is near 1, Vzz's sign and axis say little.", "The remaining notes are on the crystal's structure and ground state.", "The crystal's relaxation moved far from the starting structure.", "The magnetic order is undecided, since the lowest states are too close to rank with confidence.", "The ground state leaves out spin–orbit coupling, which is strong on Ru, and can change or remove the moments, and with them the order and any gap."]}, "run_times": {"this_property": ["r²SCAN+rVV10 single point with electric field gradients, 2 runs (11 atoms, spin-polarised): 96 s (320 k-points) and 2.4 min (640 k-points) on 16 vCPUs (Intel Xeon).", "r²SCAN+rVV10 single point (11 atoms, 384 k-points, spin-polarised): 2.5 min on 16 vCPUs (Intel Xeon).", "Together these used 1.7 vCPU-hours."]}}